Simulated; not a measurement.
{"material": "amorphous Si₀.₈Ca₀.₂O₁.₈ on 4H-SiC", "family": "amorphous insulators on GaN and silicon carbide", "design": {"channel": "4H-SiC", "host": "Si", "guest": "Ca", "share": 0.2, "nitrogen": 0}, "what": "one periodic stack of amorphous Si₀.₈Ca₀.₂O₁.₈ and 4H-SiC(0001), with two interfaces", "formula": "Ca8C120H24O84Si152", "method": "Quenched from the melt with the learned potential PET-MAD, and partly relaxed in r²SCAN with the channel's inner planes held. The barriers use this stack's line-up, HSE06 edges for the channel, and dielectric-dependent PBE0 edges for the vibrating glass. The channel is two mirrored halves, whose backs are capped with hydrogen and face each other across a gap.", "check_against_measurements": {"summary": "Barriers for holes were compared with 18 photoemission values from three groups, mostly of simple oxides on GaN. A change of insulator within one group's values was 0.63 eV off, against 1.03 eV for predicting no change, but among the metal oxides alone it was hardly better than predicting no change. Barriers for electrons failed the same check (1.6 eV off, no better than no change), and oxynitrides, the interface's own dipole and the other properties are unchecked.", "properties": {"barrier for holes": {"bar": "missed, with an error in a change of 0.63 eV, where 0.5 was allowed and predicting no change gives 1.03", "least_change_taken_as_resolved": "0.65 eV"}}, "failed": {"barrier for electrons": "an error in a change of 1.63 eV, against a bar of 0.50 and 1.60 for predicting no change"}}, "known_limit": "Against 12 measured cases on GaN and SiC, ten of this method's conduction edges were within about 0.8 eV, as often high as low. MgO's was about 3 eV too low, and that of an oxide of Al and Ti 1.5 eV too high. So a change in the barrier for electrons between insulators was no better than predicting none.", "caveats": ["By our own rule, a cell is partly crystallised if its cations' strongest Bragg peak is over half a perfect crystal's. Glassy ones have 0.15 to 0.4 of it, and some lie between.", "The hybrid's gaps of these glasses can miss those of real films by about 2 eV either way. Silica's is 9.9 eV against a measured 8.9 (Afanas'ev and Stesmans, 2000), and MgO's barriers on GaN are 2.3 eV for holes and 0.1 for electrons, against a measured 1.2 and 2.8 (Supardan and colleagues, 2019)."], "against_photoemission": "This very pair wasn't compared. In the check's SiO₂ on 4H-SiC, the insulator's conduction edge over the channel's valence edge is 0.13 eV above one group's measured value, and the barrier for holes is 0.88 eV above one group's measured value. This design may miss by another amount.", "quench_ps": 13.8, "partly_crystallised": false, "strongest_bragg_peak_of_the_cations": 0.189, "barriers_ev": {"electrons": 2.083, "holes": 3.155}, "r2scan_gap_at_one_k_point_ev": 2.653, "largest_force_left_ev_angstrom": 0.105, "structure_from_learned_potential": {"lattice_angstrom": [[9.228, 5.328, 0.0], [-9.228, 5.328, 0.0], [0.0, 0.0, 46.559]], "sites_fractional": [["Si", 0.0031, 0.4984, 0.5891], ["Si", 0.1582, 0.8334, 0.5893], ["Si", 0.9966, 0.9982, 0.588], ["Si", 0.1681, 0.3342, 0.5874], ["Si", 0.3323, 0.6692, 0.5876], ["Si", 0.3381, 0.1647, 0.5915], ["Si", 0.4992, 0.5049, 0.5889], ["Si", 0.6643, 0.833, 0.5888], ["Si", 0.5007, 0.0034, 0.5895], ["Si", 0.6727, 0.3443, 0.5894], ["Si", 0.8383, 0.6717, 0.5878], ["Si", 0.8362, 0.1709, 0.5889], ["C", 0.1654, 0.6685, 0.576], ["C", 0.3322, 0.9991, 0.5762], ["C", 0.1703, 0.1661, 0.5768], ["C", 0.3332, 0.502, 0.5744], ["C", 0.5003, 0.8371, 0.5751], ["C", 0.5002, 0.3358, 0.577], ["C", 0.6675, 0.6679, 0.5751], ["C", 0.8305, 0.0015, 0.5758], ["C", 0.6683, 0.172, 0.5766], ["C", 0.8387, 0.5038, 0.5752], ["C", 0.9992, 0.8364, 0.573], ["C", 0.0011, 0.3334, 0.5738], ["Si", 0.1661, 0.667, 0.5349], ["Si", 0.3327, 0.9998, 0.5352], ["Si", 0.1679, 0.1661, 0.5352], ["Si", 0.3333, 0.5003, 0.5342], ["Si", 0.5, 0.8343, 0.5346], ["Si", 0.4996, 0.3335, 0.5353], ["Si", 0.6668, 0.667, 0.5346], ["Si", 0.8325, 1.0, 0.5348], ["Si", 0.6671, 0.1678, 0.5351], ["Si", 0.8345, 0.5005, 0.5346], ["Si", 0.9999, 0.8338, 0.5338], ["Si", 1.0, 0.3334, 0.5341], ["C", 0.1667, 0.5, 0.5211], ["C", 0.3333, 0.8333, 0.5211], ["C", 0.1667, 1.0, 0.5211], ["C", 0.3333, 0.3333, 0.5211], ["C", 0.5, 0.6667, 0.5211], ["C", 0.5, 0.1667, 0.5211], ["C", 0.6667, 0.5, 0.5211], ["C", 0.8333, 0.8333, 0.5211], ["C", 0.6667, 1.0, 0.5211], ["C", 0.8333, 0.3333, 0.5211], ["C", 0.0, 0.6667, 0.5211], ["C", 0.0, 0.1667, 0.5211], ["Si", 0.1667, 0.5, 0.4804], ["Si", 0.3333, 0.8333, 0.4804], ["Si", 0.1667, 1.0, 0.4804], ["Si", 0.3333, 0.3333, 0.4804], ["Si", 0.5, 0.6667, 0.4804], ["Si", 0.5, 0.1667, 0.4804], ["Si", 0.6667, 0.5, 0.4804], ["Si", 0.8333, 0.8333, 0.4804], ["Si", 0.6667, 1.0, 0.4804], ["Si", 0.8333, 0.3333, 0.4804], ["Si", 0.0, 0.6667, 0.4804], ["Si", 0.0, 0.1667, 0.4804], ["C", 0.1667, 0.6667, 0.4669], ["C", 0.3333, 0.0, 0.4669], ["C", 0.1667, 0.1667, 0.4669], ["C", 0.3333, 0.5, 0.4669], ["C", 0.5, 0.8333, 0.4669], ["C", 0.5, 0.3333, 0.4669], ["C", 0.6667, 0.6667, 0.4669], ["C", 0.8333, 0.0, 0.4669], ["C", 0.6667, 0.1667, 0.4669], ["C", 0.8333, 0.5, 0.4669], ["C", 0.0, 0.8333, 0.4669], ["C", 0.0, 0.3333, 0.4669], ["Si", 0.1667, 0.6667, 0.4263], ["Si", 0.3333, 0.0, 0.4263], ["Si", 0.1667, 0.1667, 0.4263], ["Si", 0.3333, 0.5, 0.4263], ["Si", 0.5, 0.8333, 0.4263], ["Si", 0.5, 0.3333, 0.4263], ["Si", 0.6667, 0.6667, 0.4263], ["Si", 0.8333, 0.0, 0.4263], ["Si", 0.6667, 0.1667, 0.4263], ["Si", 0.8333, 0.5, 0.4263], ["Si", 0.0, 0.8333, 0.4263], ["Si", 0.0, 0.3333, 0.4263], ["C", 1.0, 0.5, 0.413], ["C", 0.1667, 0.8333, 0.413], ["C", 0.0, 0.0, 0.413], ["C", 0.1667, 0.3333, 0.413], ["C", 0.3333, 0.6667, 0.413], ["C", 0.3333, 0.1667, 0.413], ["C", 0.5, 0.5, 0.413], ["C", 0.6667, 0.8333, 0.413], ["C", 0.5, 1.0, 0.413], ["C", 0.6667, 0.3333, 0.413], ["C", 0.8333, 0.6667, 0.413], ["C", 0.8333, 0.1667, 0.413], ["Si", 1.0, 0.5, 0.3723], ["Si", 0.1667, 0.8333, 0.3723], ["Si", 0.0, 0.0, 0.3723], ["Si", 0.1667, 0.3333, 0.3723], ["Si", 0.3333, 0.6667, 0.3723], ["Si", 0.3333, 0.1667, 0.3723], ["Si", 0.5, 0.5, 0.3723], ["Si", 0.6667, 0.8333, 0.3723], ["Si", 0.5, 1.0, 0.3723], ["Si", 0.6667, 0.3333, 0.3723], ["Si", 0.8333, 0.6667, 0.3723], ["Si", 0.8333, 0.1667, 0.3723], ["C", 0.1667, 0.6667, 0.3587], ["C", 0.3333, 0.0, 0.3587], ["C", 0.1667, 0.1667, 0.3587], ["C", 0.3333, 0.5, 0.3587], ["C", 0.5, 0.8333, 0.3587], ["C", 0.5, 0.3333, 0.3587], ["C", 0.6667, 0.6667, 0.3587], ["C", 0.8333, 0.0, 0.3587], ["C", 0.6667, 0.1667, 0.3587], ["C", 0.8333, 0.5, 0.3587], ["C", 0.0, 0.8333, 0.3587], ["C", 0.0, 0.3333, 0.3587], ["H", 0.1667, 0.6667, 0.3357], ["H", 0.3333, 0.0, 0.3357], ["H", 0.1667, 0.1667, 0.3357], ["H", 0.3333, 0.5, 0.3357], ["H", 0.5, 0.8333, 0.3357], ["H", 0.5, 0.3333, 0.3357], ["H", 0.6667, 0.6667, 0.3357], ["H", 0.8333, 0.0, 0.3357], ["H", 0.6667, 0.1667, 0.3357], ["H", 0.8333, 0.5, 0.3357], ["H", 0.0, 0.8333, 0.3357], ["H", 0.0, 0.3333, 0.3357], ["Si", 0.9952, 0.505, 0.0003], ["Si", 0.159, 0.8377, 0.9987], ["Si", 0.9989, 0.0024, 0.0022], ["Si", 0.1638, 0.3376, 0.0004], ["Si", 0.3345, 0.6689, 0.9993], ["Si", 0.3333, 0.1775, 0.0005], ["Si", 0.5001, 0.5068, 0.0002], ["Si", 0.6634, 0.8352, 0.9999], ["Si", 0.4897, 0.9974, 0.9983], ["Si", 0.6671, 0.3405, 0.0003], ["Si", 0.8304, 0.6687, 0.0023], ["Si", 0.8366, 0.1751, 0.9984], ["C", 0.1665, 0.6723, 0.0113], ["C", 0.3281, 0.0041, 0.0124], ["C", 0.1649, 0.1716, 0.0141], ["C", 0.331, 0.5016, 0.0137], ["C", 0.4976, 0.8371, 0.0135], ["C", 0.5012, 0.3398, 0.0136], ["C", 0.6655, 0.6712, 0.0145], ["C", 0.8311, 0.0049, 0.0124], ["C", 0.6631, 0.1672, 0.0106], ["C", 0.8315, 0.5027, 0.0154], ["C", 0.9973, 0.8352, 0.0148], ["C", 0.9984, 0.3391, 0.0137], ["Si", 0.1669, 0.6679, 0.0533], ["Si", 0.3322, 0.0004, 0.0536], ["Si", 0.1667, 0.1678, 0.0544], ["Si", 0.3329, 0.5002, 0.0541], ["Si", 0.4995, 0.8341, 0.0539], ["Si", 0.5005, 0.3348, 0.0541], ["Si", 0.6663, 0.6673, 0.0545], ["Si", 0.8325, 0.0009, 0.0537], ["Si", 0.666, 0.1663, 0.0531], ["Si", 0.8329, 0.5001, 0.0549], ["Si", 0.9999, 0.8334, 0.0547], ["Si", 0.9996, 0.3343, 0.0541], ["C", 0.1667, 0.5, 0.0675], ["C", 0.3333, 0.8333, 0.0675], ["C", 0.1667, 1.0, 0.0675], ["C", 0.3333, 0.3333, 0.0675], ["C", 0.5, 0.6667, 0.0675], ["C", 0.5, 0.1667, 0.0675], ["C", 0.6667, 0.5, 0.0675], ["C", 0.8333, 0.8333, 0.0675], ["C", 0.6667, 1.0, 0.0675], ["C", 0.8333, 0.3333, 0.0675], ["C", 0.0, 0.6667, 0.0675], ["C", 0.0, 0.1667, 0.0675], ["Si", 0.1667, 0.5, 0.1082], ["Si", 0.3333, 0.8333, 0.1082], ["Si", 0.1667, 1.0, 0.1082], ["Si", 0.3333, 0.3333, 0.1082], ["Si", 0.5, 0.6667, 0.1082], ["Si", 0.5, 0.1667, 0.1082], ["Si", 0.6667, 0.5, 0.1082], ["Si", 0.8333, 0.8333, 0.1082], ["Si", 0.6667, 1.0, 0.1082], ["Si", 0.8333, 0.3333, 0.1082], ["Si", 0.0, 0.6667, 0.1082], ["Si", 0.0, 0.1667, 0.1082], ["C", 0.1667, 0.6667, 0.1217], ["C", 0.3333, 0.0, 0.1217], ["C", 0.1667, 0.1667, 0.1217], ["C", 0.3333, 0.5, 0.1217], ["C", 0.5, 0.8333, 0.1217], ["C", 0.5, 0.3333, 0.1217], ["C", 0.6667, 0.6667, 0.1217], ["C", 0.8333, 0.0, 0.1217], ["C", 0.6667, 0.1667, 0.1217], ["C", 0.8333, 0.5, 0.1217], ["C", 0.0, 0.8333, 0.1217], ["C", 0.0, 0.3333, 0.1217], ["Si", 0.1667, 0.6667, 0.1622], ["Si", 0.3333, 0.0, 0.1622], ["Si", 0.1667, 0.1667, 0.1622], ["Si", 0.3333, 0.5, 0.1622], ["Si", 0.5, 0.8333, 0.1622], ["Si", 0.5, 0.3333, 0.1622], ["Si", 0.6667, 0.6667, 0.1622], ["Si", 0.8333, 0.0, 0.1622], ["Si", 0.6667, 0.1667, 0.1622], ["Si", 0.8333, 0.5, 0.1622], ["Si", 0.0, 0.8333, 0.1622], ["Si", 0.0, 0.3333, 0.1622], ["C", 1.0, 0.5, 0.1756], ["C", 0.1667, 0.8333, 0.1756], ["C", 0.0, 0.0, 0.1756], ["C", 0.1667, 0.3333, 0.1756], ["C", 0.3333, 0.6667, 0.1756], ["C", 0.3333, 0.1667, 0.1756], ["C", 0.5, 0.5, 0.1756], ["C", 0.6667, 0.8333, 0.1756], ["C", 0.5, 1.0, 0.1756], ["C", 0.6667, 0.3333, 0.1756], ["C", 0.8333, 0.6667, 0.1756], ["C", 0.8333, 0.1667, 0.1756], ["Si", 1.0, 0.5, 0.2163], ["Si", 0.1667, 0.8333, 0.2163], ["Si", 0.0, 0.0, 0.2163], ["Si", 0.1667, 0.3333, 0.2163], ["Si", 0.3333, 0.6667, 0.2163], ["Si", 0.3333, 0.1667, 0.2163], ["Si", 0.5, 0.5, 0.2163], ["Si", 0.6667, 0.8333, 0.2163], ["Si", 0.5, 1.0, 0.2163], ["Si", 0.6667, 0.3333, 0.2163], ["Si", 0.8333, 0.6667, 0.2163], ["Si", 0.8333, 0.1667, 0.2163], ["C", 0.1667, 0.6667, 0.2299], ["C", 0.3333, 0.0, 0.2299], ["C", 0.1667, 0.1667, 0.2299], ["C", 0.3333, 0.5, 0.2299], ["C", 0.5, 0.8333, 0.2299], ["C", 0.5, 0.3333, 0.2299], ["C", 0.6667, 0.6667, 0.2299], ["C", 0.8333, 0.0, 0.2299], ["C", 0.6667, 0.1667, 0.2299], ["C", 0.8333, 0.5, 0.2299], ["C", 0.0, 0.8333, 0.2299], ["C", 0.0, 0.3333, 0.2299], ["H", 0.1667, 0.6667, 0.2528], ["H", 0.3333, 0.0, 0.2528], ["H", 0.1667, 0.1667, 0.2528], ["H", 0.3333, 0.5, 0.2528], ["H", 0.5, 0.8333, 0.2528], ["H", 0.5, 0.3333, 0.2528], ["H", 0.6667, 0.6667, 0.2528], ["H", 0.8333, 0.0, 0.2528], ["H", 0.6667, 0.1667, 0.2528], ["H", 0.8333, 0.5, 0.2528], ["H", 0.0, 0.8333, 0.2528], ["H", 0.0, 0.3333, 0.2528], ["O", 0.6883, 0.3773, 0.6239], ["O", 0.8001, 0.1727, 0.7706], ["O", 0.2832, 0.5134, 0.7506], ["Si", 0.9591, 0.5689, 0.6973], ["O", 0.3471, 0.907, 0.905], ["O", 0.6509, 0.5592, 0.8683], ["Si", 0.5679, 0.7893, 0.6964], ["Si", 0.4652, 0.007, 0.9295], ["O", 0.8548, 0.7927, 0.6668], ["Si", 0.7558, 0.6649, 0.6886], ["Si", 0.911, 0.9348, 0.8024], ["O", 0.8352, 0.6573, 0.9672], ["Si", 0.0137, 0.2723, 0.9432], ["Si", 0.4722, 0.2761, 0.7845], ["O", 0.9708, 0.5074, 0.9653], ["O", 0.5535, 0.2029, 0.7669], ["O", 0.6136, 0.0487, 0.8634], ["Si", 0.7041, 0.0647, 0.8918], ["Si", 0.4297, 0.7867, 0.7544], ["Si", 0.5726, 0.7262, 0.8092], ["O", 0.362, 0.1572, 0.6271], ["O", 0.7468, 0.8104, 0.8063], ["O", 0.1261, 0.7709, 0.8716], ["Ca", 0.4179, 0.5456, 0.878], ["O", 0.9566, 0.6415, 0.7744], ["Si", 0.0621, 0.1606, 0.8508], ["O", 0.4783, 0.1649, 0.9253], ["O", 0.9069, 0.1231, 0.7229], ["O", 0.636, 0.8115, 0.6239], ["O", 0.9415, 0.8657, 0.9188], ["O", 0.8092, 0.5979, 0.8284], ["Si", 0.5024, 0.6703, 0.9499], ["O", 0.3493, 0.9692, 0.6718], ["Ca", 0.2309, 0.5094, 0.7004], ["O", 0.3861, 0.3365, 0.9114], ["O", 0.9774, 0.9761, 0.6226], ["O", 0.5031, 0.6721, 0.9165], ["O", 0.1032, 0.7105, 0.683], ["O", 0.0054, 0.9964, 0.9675], ["O", 0.5991, 0.4123, 0.8012], ["O", 0.305, 0.0722, 0.8662], ["O", 0.5048, 0.0177, 0.6249], ["O", 0.1049, 0.9523, 0.6649], ["O", 0.687, 0.3693, 0.9654], ["O", 0.0242, 0.3082, 0.6706], ["Si", 0.9256, 0.14, 0.7565], ["Si", 0.9493, 0.6732, 0.8072], ["Ca", 0.1422, 0.8715, 0.76], ["O", 0.5746, 0.2225, 0.6669], ["O", 0.644, 0.8142, 0.9651], ["O", 0.5042, 0.5299, 0.9655], ["Si", 0.9666, 0.3569, 0.8869], ["O", 0.8663, 0.2004, 0.9632], ["Ca", 0.0687, 0.1122, 0.6923], ["O", 0.4403, 0.7439, 0.7208], ["O", 0.4513, 0.9732, 0.9636], ["O", 0.7979, 0.2411, 0.8942], ["O", 0.5449, 0.8128, 0.8347], ["O", 0.3401, 0.2085, 0.9664], ["O", 0.3464, 0.6689, 0.6228], ["O", 0.0079, 0.855, 0.8079], ["Si", 0.6232, 0.1001, 0.7744], ["Si", 0.9408, 0.0047, 0.9027], ["O", 0.8604, 0.1921, 0.6242], ["O", 0.8171, 0.5223, 0.9184], ["Si", 0.8298, 0.5145, 0.952], ["O", 0.6639, 0.7169, 0.7076], ["O", 0.9609, 0.0722, 0.8239], ["O", 0.1548, 0.332, 0.6225], ["O", 0.5094, 0.3254, 0.8498], ["Ca", 0.0883, 0.525, 0.7666], ["O", 0.3621, 0.3084, 0.766], ["Si", 0.351, 0.194, 0.8412], ["O", 0.0196, 0.2731, 0.8649], ["Si", 0.1197, 0.6242, 0.8551], ["O", 0.0119, 0.4744, 0.6241], ["O", 0.1762, 0.9482, 0.7166], ["O", 0.3601, 0.893, 0.8443], ["Si", 0.2879, 0.9155, 0.8732], ["O", 0.1502, 0.3341, 0.965], ["O", 0.1263, 0.8319, 0.6234], ["Ca", 0.7851, 0.1818, 0.6908], ["O", 0.4983, 0.7301, 0.7798], ["O", 0.0696, 0.6385, 0.8226], ["O", 0.8577, 0.6309, 0.7099], ["O", 0.0438, 0.3934, 0.9184], ["O", 0.466, 0.6699, 0.6706], ["Si", 0.5267, 0.9521, 0.836], ["O", 0.9705, 0.495, 0.8713], ["Si", 0.0701, 0.9298, 0.9447], ["Si", 0.3465, 0.2033, 0.9316], ["O", 0.6131, 0.014, 0.9208], ["O", 0.7853, 0.9712, 0.8904], ["O", 0.5839, 0.0514, 0.8079], ["O", 0.9284, 0.9971, 0.7702], ["O", 0.2331, 0.2497, 0.8432], ["O", 0.9997, 0.1413, 0.9234], ["O", 0.1346, 0.8438, 0.9631], ["O", 0.0187, 0.4959, 0.7192], ["Si", 0.6884, 0.3941, 0.6583], ["O", 0.0843, 0.2735, 0.7669], ["O", 0.548, 0.9627, 0.7536], ["O", 0.0369, 0.0356, 0.8741], ["O", 0.1987, 0.0501, 0.925], ["O", 0.246, 0.5934, 0.8604], ["O", 0.4915, 0.5277, 0.6239], ["Si", 0.1857, 0.8915, 0.6855], ["O", 0.3579, 0.6679, 0.9647], ["O", 0.3609, 0.1502, 0.8081], ["O", 0.2288, 0.3011, 0.7167], ["O", 0.8431, 0.4358, 0.6746], ["O", 0.8579, 0.688, 0.6222], ["O", 0.5213, 0.571, 0.824], ["Ca", 0.8773, 0.6811, 0.8821], ["Si", 0.4414, 0.0892, 0.6476], ["Si", 0.0133, 0.3298, 0.637], ["O", 0.2733, 0.7626, 0.7626], ["Si", 0.4891, 0.6711, 0.6362], ["O", 0.6503, 0.9506, 0.6866], ["Si", 0.981, 0.8417, 0.6399], ["Si", 0.6233, 0.4976, 0.8336], ["O", 0.6493, 0.5107, 0.6715], ["Si", 0.2483, 0.3493, 0.7499], ["Ca", 0.6066, 0.3635, 0.896]]}, "structure_after_r2scan": {"lattice_angstrom": [[9.228, 5.328, 0.0], [-9.228, 5.328, 0.0], [0.0, 0.0, 46.559]], "sites_fractional": [["Si", 0.0035, 0.4954, 0.5891], ["Si", 0.1599, 0.8307, 0.5889], ["Si", 0.998, 0.9954, 0.5887], ["Si", 0.1687, 0.3315, 0.5872], ["Si", 0.3335, 0.6663, 0.5877], ["Si", 0.339, 0.1614, 0.5912], ["Si", 0.4999, 0.501, 0.5883], ["Si", 0.6646, 0.8294, 0.5887], ["Si", 0.5017, 1.0, 0.5886], ["Si", 0.6729, 0.3402, 0.589], ["Si", 0.8388, 0.6682, 0.5876], ["Si", 0.8361, 0.1677, 0.5885], ["C", 0.1663, 0.6657, 0.5761], ["C", 0.333, 0.9963, 0.5758], ["C", 0.1707, 0.1634, 0.577], ["C", 0.3335, 0.4991, 0.5743], ["C", 0.501, 0.8341, 0.5749], ["C", 0.5009, 0.3327, 0.5768], ["C", 0.6685, 0.6652, 0.5749], ["C", 0.8318, 0.9985, 0.5761], ["C", 0.6689, 0.1692, 0.5762], ["C", 0.8388, 0.5006, 0.5751], ["C", 0.9999, 0.8342, 0.5731], ["C", 0.0016, 0.3308, 0.5738], ["Si", 0.1663, 0.6664, 0.5349], ["Si", 0.3327, 0.9992, 0.535], ["Si", 0.1679, 0.1655, 0.5353], ["Si", 0.3332, 0.4998, 0.5342], ["Si", 0.5001, 0.8337, 0.5345], ["Si", 0.4997, 0.333, 0.5352], ["Si", 0.6671, 0.6665, 0.5346], ["Si", 0.8327, 0.9994, 0.5349], ["Si", 0.6673, 0.1674, 0.535], ["Si", 0.8347, 0.5001, 0.5346], ["Si", 1.0, 0.8337, 0.5339], ["Si", 1.0, 0.333, 0.5341], ["C", 0.1667, 0.5, 0.5211], ["C", 0.3333, 0.8333, 0.5211], ["C", 0.1667, 1.0, 0.5211], ["C", 0.3333, 0.3333, 0.5211], ["C", 0.5, 0.6667, 0.5211], ["C", 0.5, 0.1667, 0.5211], ["C", 0.6667, 0.5, 0.5211], ["C", 0.8333, 0.8333, 0.5211], ["C", 0.6667, 1.0, 0.5211], ["C", 0.8333, 0.3333, 0.5211], ["C", 0.0, 0.6667, 0.5211], ["C", 0.0, 0.1667, 0.5211], ["Si", 0.1667, 0.5, 0.4804], ["Si", 0.3333, 0.8333, 0.4804], ["Si", 0.1667, 1.0, 0.4804], ["Si", 0.3333, 0.3333, 0.4804], ["Si", 0.5, 0.6667, 0.4804], ["Si", 0.5, 0.1667, 0.4804], ["Si", 0.6667, 0.5, 0.4804], ["Si", 0.8333, 0.8333, 0.4804], ["Si", 0.6667, 1.0, 0.4804], ["Si", 0.8333, 0.3333, 0.4804], ["Si", 0.0, 0.6667, 0.4804], ["Si", 0.0, 0.1667, 0.4804], ["C", 0.1667, 0.6667, 0.4669], ["C", 0.3333, 0.0, 0.4669], ["C", 0.1667, 0.1667, 0.4669], ["C", 0.3333, 0.5, 0.4669], ["C", 0.5, 0.8333, 0.4669], ["C", 0.5, 0.3333, 0.4669], ["C", 0.6667, 0.6667, 0.4669], ["C", 0.8333, 0.0, 0.4669], ["C", 0.6667, 0.1667, 0.4669], ["C", 0.8333, 0.5, 0.4669], ["C", 0.0, 0.8333, 0.4669], ["C", 0.0, 0.3333, 0.4669], ["Si", 0.1667, 0.6667, 0.4263], ["Si", 0.3333, 0.0, 0.4263], ["Si", 0.1667, 0.1667, 0.4263], ["Si", 0.3333, 0.5, 0.4263], ["Si", 0.5, 0.8333, 0.4263], ["Si", 0.5, 0.3333, 0.4263], ["Si", 0.6667, 0.6667, 0.4263], ["Si", 0.8333, 0.0, 0.4263], ["Si", 0.6667, 0.1667, 0.4263], ["Si", 0.8333, 0.5, 0.4263], ["Si", 0.0, 0.8333, 0.4263], ["Si", 0.0, 0.3333, 0.4263], ["C", 1.0, 0.5, 0.413], ["C", 0.1667, 0.8333, 0.413], ["C", 0.0, 0.0, 0.413], ["C", 0.1667, 0.3333, 0.413], ["C", 0.3333, 0.6667, 0.413], ["C", 0.3333, 0.1667, 0.413], ["C", 0.5, 0.5, 0.413], ["C", 0.6667, 0.8333, 0.413], ["C", 0.5, 1.0, 0.413], ["C", 0.6667, 0.3333, 0.413], ["C", 0.8333, 0.6667, 0.413], ["C", 0.8333, 0.1667, 0.413], ["Si", 1.0, 0.5, 0.3723], ["Si", 0.1667, 0.8333, 0.3723], ["Si", 0.0, 0.0, 0.3723], ["Si", 0.1667, 0.3333, 0.3723], ["Si", 0.3333, 0.6667, 0.3723], ["Si", 0.3333, 0.1667, 0.3723], ["Si", 0.5, 0.5, 0.3723], ["Si", 0.6667, 0.8333, 0.3723], ["Si", 0.5, 1.0, 0.3723], ["Si", 0.6667, 0.3333, 0.3723], ["Si", 0.8333, 0.6667, 0.3723], ["Si", 0.8333, 0.1667, 0.3723], ["C", 0.1667, 0.6667, 0.3587], ["C", 0.3333, 0.0, 0.3587], ["C", 0.1667, 0.1667, 0.3587], ["C", 0.3333, 0.5, 0.3587], ["C", 0.5, 0.8333, 0.3587], ["C", 0.5, 0.3333, 0.3587], ["C", 0.6667, 0.6667, 0.3587], ["C", 0.8333, 0.0, 0.3587], ["C", 0.6667, 0.1667, 0.3587], ["C", 0.8333, 0.5, 0.3587], ["C", 0.0, 0.8333, 0.3587], ["C", 0.0, 0.3333, 0.3587], ["H", 0.1667, 0.6667, 0.3357], ["H", 0.3333, 0.0, 0.3357], ["H", 0.1667, 0.1667, 0.3357], ["H", 0.3333, 0.5, 0.3357], ["H", 0.5, 0.8333, 0.3357], ["H", 0.5, 0.3333, 0.3357], ["H", 0.6667, 0.6667, 0.3357], ["H", 0.8333, 0.0, 0.3357], ["H", 0.6667, 0.1667, 0.3357], ["H", 0.8333, 0.5, 0.3357], ["H", 0.0, 0.8333, 0.3357], ["H", 0.0, 0.3333, 0.3357], ["Si", 0.9959, 0.5013, 0.0003], ["Si", 0.1606, 0.8339, 0.9993], ["Si", 0.9997, 0.9986, 0.002], ["Si", 0.1638, 0.3335, 0.0001], ["Si", 0.3351, 0.6658, 0.9991], ["Si", 0.3342, 0.1733, 0.0004], ["Si", 0.4999, 0.5029, 0.0002], ["Si", 0.6634, 0.8313, 0.9997], ["Si", 0.4909, 0.994, 0.9988], ["Si", 0.667, 0.3369, 0.0002], ["Si", 0.8307, 0.6653, 0.002], ["Si", 0.8367, 0.1707, 0.9982], ["C", 0.1671, 0.6687, 0.0114], ["C", 0.3292, 0.0014, 0.0126], ["C", 0.1657, 0.1683, 0.0138], ["C", 0.3307, 0.4984, 0.0135], ["C", 0.4982, 0.834, 0.0135], ["C", 0.5012, 0.3365, 0.0135], ["C", 0.6661, 0.6679, 0.0143], ["C", 0.8317, 0.0012, 0.0121], ["C", 0.6639, 0.1645, 0.0106], ["C", 0.8319, 0.4997, 0.0153], ["C", 0.9975, 0.8319, 0.0147], ["C", 0.9988, 0.3358, 0.0134], ["Si", 0.167, 0.6672, 0.0534], ["Si", 0.3323, 0.9999, 0.0537], ["Si", 0.1669, 0.1673, 0.0542], ["Si", 0.3326, 0.4995, 0.0539], ["Si", 0.4996, 0.8334, 0.0538], ["Si", 0.5005, 0.3344, 0.0541], ["Si", 0.6665, 0.6668, 0.0543], ["Si", 0.8324, 0.0001, 0.0536], ["Si", 0.6662, 0.1658, 0.0531], ["Si", 0.8329, 0.4997, 0.0548], ["Si", 0.9997, 0.8327, 0.0546], ["Si", 0.9997, 0.3338, 0.0539], ["C", 0.1667, 0.5, 0.0675], ["C", 0.3333, 0.8333, 0.0675], ["C", 0.1667, 1.0, 0.0675], ["C", 0.3333, 0.3333, 0.0675], ["C", 0.5, 0.6667, 0.0675], ["C", 0.5, 0.1667, 0.0675], ["C", 0.6667, 0.5, 0.0675], ["C", 0.8333, 0.8333, 0.0675], ["C", 0.6667, 1.0, 0.0675], ["C", 0.8333, 0.3333, 0.0675], ["C", 0.0, 0.6667, 0.0675], ["C", 0.0, 0.1667, 0.0675], ["Si", 0.1667, 0.5, 0.1082], ["Si", 0.3333, 0.8333, 0.1082], ["Si", 0.1667, 1.0, 0.1082], ["Si", 0.3333, 0.3333, 0.1082], ["Si", 0.5, 0.6667, 0.1082], ["Si", 0.5, 0.1667, 0.1082], ["Si", 0.6667, 0.5, 0.1082], ["Si", 0.8333, 0.8333, 0.1082], ["Si", 0.6667, 1.0, 0.1082], ["Si", 0.8333, 0.3333, 0.1082], ["Si", 0.0, 0.6667, 0.1082], ["Si", 0.0, 0.1667, 0.1082], ["C", 0.1667, 0.6667, 0.1217], ["C", 0.3333, 0.0, 0.1217], ["C", 0.1667, 0.1667, 0.1217], ["C", 0.3333, 0.5, 0.1217], ["C", 0.5, 0.8333, 0.1217], ["C", 0.5, 0.3333, 0.1217], ["C", 0.6667, 0.6667, 0.1217], ["C", 0.8333, 0.0, 0.1217], ["C", 0.6667, 0.1667, 0.1217], ["C", 0.8333, 0.5, 0.1217], ["C", 0.0, 0.8333, 0.1217], ["C", 0.0, 0.3333, 0.1217], ["Si", 0.1667, 0.6667, 0.1622], ["Si", 0.3333, 0.0, 0.1622], ["Si", 0.1667, 0.1667, 0.1622], ["Si", 0.3333, 0.5, 0.1622], ["Si", 0.5, 0.8333, 0.1622], ["Si", 0.5, 0.3333, 0.1622], ["Si", 0.6667, 0.6667, 0.1622], ["Si", 0.8333, 0.0, 0.1622], ["Si", 0.6667, 0.1667, 0.1622], ["Si", 0.8333, 0.5, 0.1622], ["Si", 0.0, 0.8333, 0.1622], ["Si", 0.0, 0.3333, 0.1622], ["C", 1.0, 0.5, 0.1756], ["C", 0.1667, 0.8333, 0.1756], ["C", 0.0, 0.0, 0.1756], ["C", 0.1667, 0.3333, 0.1756], ["C", 0.3333, 0.6667, 0.1756], ["C", 0.3333, 0.1667, 0.1756], ["C", 0.5, 0.5, 0.1756], ["C", 0.6667, 0.8333, 0.1756], ["C", 0.5, 1.0, 0.1756], ["C", 0.6667, 0.3333, 0.1756], ["C", 0.8333, 0.6667, 0.1756], ["C", 0.8333, 0.1667, 0.1756], ["Si", 1.0, 0.5, 0.2163], ["Si", 0.1667, 0.8333, 0.2163], ["Si", 0.0, 0.0, 0.2163], ["Si", 0.1667, 0.3333, 0.2163], ["Si", 0.3333, 0.6667, 0.2163], ["Si", 0.3333, 0.1667, 0.2163], ["Si", 0.5, 0.5, 0.2163], ["Si", 0.6667, 0.8333, 0.2163], ["Si", 0.5, 1.0, 0.2163], ["Si", 0.6667, 0.3333, 0.2163], ["Si", 0.8333, 0.6667, 0.2163], ["Si", 0.8333, 0.1667, 0.2163], ["C", 0.1667, 0.6667, 0.2299], ["C", 0.3333, 0.0, 0.2299], ["C", 0.1667, 0.1667, 0.2299], ["C", 0.3333, 0.5, 0.2299], ["C", 0.5, 0.8333, 0.2299], ["C", 0.5, 0.3333, 0.2299], ["C", 0.6667, 0.6667, 0.2299], ["C", 0.8333, 0.0, 0.2299], ["C", 0.6667, 0.1667, 0.2299], ["C", 0.8333, 0.5, 0.2299], ["C", 0.0, 0.8333, 0.2299], ["C", 0.0, 0.3333, 0.2299], ["H", 0.1667, 0.6667, 0.2528], ["H", 0.3333, 0.0, 0.2528], ["H", 0.1667, 0.1667, 0.2528], ["H", 0.3333, 0.5, 0.2528], ["H", 0.5, 0.8333, 0.2528], ["H", 0.5, 0.3333, 0.2528], ["H", 0.6667, 0.6667, 0.2528], ["H", 0.8333, 0.0, 0.2528], ["H", 0.6667, 0.1667, 0.2528], ["H", 0.8333, 0.5, 0.2528], ["H", 0.0, 0.8333, 0.2528], ["H", 0.0, 0.3333, 0.2528], ["O", 0.6893, 0.3679, 0.6238], ["O", 0.7982, 0.1445, 0.7709], ["O", 0.2832, 0.4749, 0.7496], ["Si", 0.9654, 0.5527, 0.6959], ["O", 0.3446, 0.886, 0.9062], ["O", 0.6514, 0.5343, 0.8675], ["Si", 0.5678, 0.7672, 0.6967], ["Si", 0.4649, 0.9907, 0.9301], ["O", 0.8548, 0.7832, 0.6668], ["Si", 0.7617, 0.6521, 0.6883], ["Si", 0.909, 0.9081, 0.8024], ["O", 0.8362, 0.6516, 0.9668], ["Si", 0.0114, 0.2583, 0.943], ["Si", 0.4673, 0.2405, 0.7848], ["O", 0.9714, 0.501, 0.9652], ["O", 0.5471, 0.1646, 0.7676], ["O", 0.6094, 0.0062, 0.8632], ["Si", 0.7008, 0.0366, 0.8919], ["Si", 0.4344, 0.7536, 0.755], ["Si", 0.5719, 0.6952, 0.8094], ["O", 0.3632, 0.1499, 0.6268], ["O", 0.7466, 0.7964, 0.8118], ["O", 0.122, 0.7459, 0.8732], ["Ca", 0.4171, 0.5237, 0.8795], ["O", 0.9606, 0.6053, 0.7746], ["Si", 0.067, 0.1399, 0.8505], ["O", 0.4782, 0.1479, 0.9247], ["O", 0.8995, 0.0979, 0.722], ["O", 0.6365, 0.805, 0.6238], ["O", 0.9455, 0.8516, 0.9195], ["O", 0.8067, 0.5654, 0.8271], ["Si", 0.5026, 0.6639, 0.9499], ["O", 0.351, 0.954, 0.6701], ["Ca", 0.236, 0.4819, 0.7003], ["O", 0.3921, 0.3232, 0.9107], ["O", 0.9835, 0.9724, 0.6236], ["O", 0.5043, 0.6626, 0.9165], ["O", 0.105, 0.6894, 0.6796], ["O", 0.0086, 0.9904, 0.9672], ["O", 0.5955, 0.3773, 0.8008], ["O", 0.3021, 0.0472, 0.8673], ["O", 0.5074, 0.0112, 0.6239], ["O", 0.105, 0.9344, 0.6666], ["O", 0.6866, 0.3638, 0.9652], ["O", 0.0218, 0.2943, 0.6703], ["Si", 0.9182, 0.1066, 0.7557], ["Si", 0.9492, 0.6425, 0.8069], ["Ca", 0.1482, 0.8339, 0.7601], ["O", 0.5749, 0.2091, 0.6665], ["O", 0.6437, 0.8084, 0.9649], ["O", 0.5035, 0.5235, 0.9654], ["Si", 0.963, 0.3321, 0.8857], ["O", 0.8649, 0.1897, 0.9629], ["Ca", 0.0546, 0.0948, 0.6885], ["O", 0.4387, 0.7135, 0.721], ["O", 0.4532, 0.9658, 0.9642], ["O", 0.7938, 0.2134, 0.8921], ["O", 0.5136, 0.7636, 0.8333], ["O", 0.3436, 0.1988, 0.966], ["O", 0.3493, 0.6645, 0.6228], ["O", 0.0011, 0.8224, 0.8058], ["Si", 0.6209, 0.0662, 0.775], ["Si", 0.9429, 0.9882, 0.9032], ["O", 0.8598, 0.187, 0.624], ["O", 0.8192, 0.5118, 0.9184], ["Si", 0.8307, 0.508, 0.9521], ["O", 0.6676, 0.6994, 0.7079], ["O", 0.9791, 0.0537, 0.8222], ["O", 0.1543, 0.328, 0.6224], ["O", 0.5155, 0.2958, 0.85], ["Ca", 0.0888, 0.4887, 0.7655], ["O", 0.3575, 0.2679, 0.765], ["Si", 0.3533, 0.169, 0.8422], ["O", 0.0179, 0.2495, 0.8636], ["Si", 0.1155, 0.6, 0.8564], ["O", 0.0116, 0.4691, 0.6242], ["O", 0.1889, 0.9094, 0.7175], ["O", 0.3526, 0.8663, 0.8453], ["Si", 0.284, 0.8905, 0.8744], ["O", 0.1487, 0.325, 0.9646], ["O", 0.1294, 0.8286, 0.6231], ["Ca", 0.7764, 0.1591, 0.6896], ["O", 0.5131, 0.6972, 0.7779], ["O", 0.0736, 0.6202, 0.8237], ["O", 0.8667, 0.6179, 0.7087], ["O", 0.0375, 0.3743, 0.9174], ["O", 0.4682, 0.652, 0.6704], ["Si", 0.5156, 0.9135, 0.8362], ["O", 0.9612, 0.4675, 0.8701], ["Si", 0.0733, 0.921, 0.9452], ["Si", 0.3501, 0.191, 0.9314], ["O", 0.6114, 0.9955, 0.921], ["O", 0.7843, 0.9455, 0.8914], ["O", 0.5804, 0.0139, 0.8083], ["O", 0.9086, 0.9589, 0.7697], ["O", 0.24, 0.2306, 0.8445], ["O", 0.9997, 0.1281, 0.9228], ["O", 0.1383, 0.8369, 0.9635], ["O", 0.0285, 0.4838, 0.718], ["Si", 0.6903, 0.3803, 0.6581], ["O", 0.081, 0.2342, 0.7656], ["O", 0.55, 0.9297, 0.754], ["O", 0.0345, 0.0137, 0.874], ["O", 0.2, 0.0398, 0.9249], ["O", 0.2377, 0.5646, 0.8631], ["O", 0.4922, 0.5205, 0.6234], ["Si", 0.1904, 0.8694, 0.6849], ["O", 0.3586, 0.6631, 0.9644], ["O", 0.3568, 0.1201, 0.8093], ["O", 0.2238, 0.2637, 0.7154], ["O", 0.8441, 0.4172, 0.6742], ["O", 0.8612, 0.6827, 0.622], ["O", 0.5224, 0.5385, 0.8229], ["Ca", 0.8754, 0.6673, 0.8823], ["Si", 0.4413, 0.0785, 0.6467], ["Si", 0.0123, 0.324, 0.6368], ["O", 0.2786, 0.7247, 0.7648], ["Si", 0.4906, 0.6632, 0.636], ["O", 0.6446, 0.9286, 0.687], ["Si", 0.9845, 0.8337, 0.64], ["Si", 0.6235, 0.4665, 0.8331], ["O", 0.6541, 0.4983, 0.6714], ["Si", 0.2449, 0.3096, 0.7486], ["Ca", 0.614, 0.3452, 0.8962]]}, "definitions": "The barrier for holes is the channel's valence edge less the insulator's, and that for electrons is the insulator's conduction edge less the channel's. By our own rule, the glass's valence edge passes over one filled level for every 20 anions, which in oxides usually puts it 0.2 to 0.7 eV under the highest, and with nitrogen can put it further. Its conduction edge passes over up to as many empty levels that are spread over fewer than ten atoms.", "run_times": ["r²SCAN and HSE06 on the channel's crystal (8 atoms): 8 s on 16 vCPUs (Intel Xeon).", "melt, quench and vibrations of the glass with PET-MAD, 6 runs (112 atoms): 963 to 2,879 s each on 4 vCPUs (AMD EPYC, Intel Xeon).", "r²SCAN relaxation of the glass in the DFT code, 6 runs (112 atoms): 143 to 340 s each on 16 vCPUs (AMD EPYC).", "levels of the glass in the DFT code, once with HSE06 and twice with dielectric-dependent PBE0, 6 runs (112 atoms): 212 to 683 s each on 16 vCPUs (AMD EPYC, Intel Xeon).", "melt and quench of the insulator on the channel with PET-MAD, 10 runs (292 atoms): 801 to 4,091 s each on 16 vCPUs (AMD EPYC, Intel Xeon).", "r²SCAN relaxation of the stack in the DFT code, 10 runs (388 atoms): 167 to 301 s each on 16 vCPUs (AMD EPYC)."]}